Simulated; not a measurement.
{"formula": "LaTiGe3", "space_group": "P6_3/mmc", "property": "surface energy and work function", "of": {"face": "(1 0 -1 0)", "termination": "Ge, with La at 0.34 Å beneath it as cut"}, "method": {"name": "r²SCAN on a slab", "program": "dft", "known_error": "In our r²SCAN tests, work functions were 0.2 eV too low on average and up to 0.7 (37 faces of 16 crystals), and five elements' mean surface energies within 21% of measurement; compounds' are untested."}, "notes": ["The surface stress is rough: in our test on one face of a metal, it went from 0.8 to 1.9 N/m with the mesh and the thickness.", "The cut breaks 21.4 La–Ge (3.17 to 3.32 Å) and 10.7 Ge–Ge (2.56 Å) bonds per nm², for the two new faces together.", "The slab is bare and stoichiometric. A learned potential (PET-OMat) chose its cut and starting positions, from which r²SCAN relaxed it. A reconstruction may have been missed, and no other thickness was tried."], "structure": {"cell": {"a": 6.298, "c": 5.945}, "sites": [["La", "2c", "1/3", "2/3", 0.25], ["Ti", "2a", 0, 0, 0], ["Ge", "6h", 0.8024, 0.6048, 0.25]], "relaxed_in": "r²SCAN", "starting_structure": "a calculated one from the Materials Project", "slab": {"atoms": 30, "thickness_A": 16.4, "surface_cell": {"a": 5.95, "b": 6.3, "gamma": 90.0}}}, "values": {"surface_energy_J_per_m2": 1.15, "work_function_eV": 4.09, "tensile_surface_stress_averaged_over_directions_N_per_m": 2.0, "outer_atoms_move_out_from_slab_middle_A": {"Ge": 0.01}}, "ground_state": {"method": "r²SCAN", "program": "dft", "energy_above_hull_meV_per_atom": 0, "magnetic_order": "none"}, "run_times": {"this_property": ["The learned potential PET-OMat, first guess at the structure, which DFT may not use (10 atoms): 8 s on 4 vCPUs (AMD EPYC).", "The learned potential PET-OMat, screening and relaxations of candidate slabs, 3 runs (at most 112 atoms): from 27 s (1 face) to 3.7 min (12 faces) on 16 vCPUs, summing to 4.8 min.", "r²SCAN relaxation in a fixed cell, 5 runs (cell with vacuum): from 35 s (30 atoms, 36 k-points, 5 steps) to 4.0 min (60 atoms, 15 k-points, 6 steps) on 16 vCPUs (AMD EPYC), summing to 9.5 min.", "r²SCAN single point, 8 runs: from 32 s (20 atoms, 495 k-points) to 3.6 min (60 atoms, 35 k-points, cell with vacuum) on 16 vCPUs (AMD EPYC), summing to 13 min.", "r²SCAN single point, 2 runs (10 atoms): 26 s (891 k-points) and 2.2 min (1,080 k-points) on 4 vCPUs (AMD EPYC).", "Together these used 7.5 vCPU-hours.", "These runs were for 5 cuts of its faces together."]}}